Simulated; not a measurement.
{"film": "amorphous In–Zn oxide (In:Zn = 2:1)", "defect": "an oxygen vacancy", "method": "Plane-wave PAW DFT in VASP 6.6.1, with the potentials In_d, Ga_d_GW, Zn, O and H, at 450 eV, in a periodic amorphous cell of about 72 metal atoms, made self-consistent at the one k-point (¼, ¼, ¼). Each run begins with a rough one in PBEsol, which in a charged cell gives a BRMIX warning, as it starts from neutral atoms. Every run is a single point at a structure that r²SCAN relaxed in our DFT code, in a cell that a learned potential had quenched. A defect's structure is a minimum from a search about one site. It needn't be the lowest there, nor its charge the stable one. The cell has one defect for about 100 O, and a uniform background cancels any charge. Its O are matched to the perfect film's by the least movement, which also names any vacant site, and a distance from the defect is from the nearest of that site and its H. r²SCAN and LAK are meta-GGAs, and HSE06 is a screened hybrid. A shift is a core electron's binding energy, as XPS sees it, less its element's mean in the perfect cell. An initial-state shift has no hole, and is that of the depth of r²SCAN's 1s level, for the metals too. A shift with the hole comes from the cost in total energy of taking an electron from one atom's O 1s, In 3d, Ga 2p or Zn 2p shell and out of the cell, while the valence electrons relax, without spin, and the atoms and the other core electrons are held. That cost less the 1s level's depth is set against its mean over eight O, or two atoms of that metal, drawn at random from the perfect cell, and the difference is added to the initial-state shift. A defect's cell is aligned with the perfect one on the levels of the half of the atoms that lie furthest from the defect. The atoms described are any hydroxyl's O, the nearest metal to any H on metal and, where electrons are trapped, the nearby metal or pair of metals whose spheres gain most s electrons in r²SCAN. Beside an H, those must also match the metals that hold the electrons in our DFT code. If that leaves no O or no metal, the most changed one is added, which is that within 4 Å whose 1s level the defect moves most, up or down. In, Ga and Zn count as bonded to O within 2.65, 2.35 and 2.5 Å, and to H within 2.45, 2.2 and 2.25, and H to O within 1.3.", "film's_making": "The film is modelled by 8 cubic, periodic and stoichiometric cells of 168 atoms, with no surface and no hydrogen of their own. A learned potential cooled each from a melt, at 30 K/ps from 1,900 to 700 K, at no pressure. Most compositions were cooled more slowly, but those like this one then tend to crystallise. r²SCAN relaxed the cells to zero pressure, though a cube keeps a shear stress of about 1 GPa, and aged them: it put a vacancy (neutral, and +2) or a proton at each O, or a hydride beside each metal atom, relaxed, undid that and relaxed again, and kept any form that was over 0.04 eV lower with no O–O or metal–metal bond. A wider search can still find lower ones. A sputtered or ALD film isn't made so, and its structure may differ.", "known_errors": "An initial-state shift can have the wrong sign beside a defect: in our first 450 or so defects, r²SCAN's hole added 0.4 to 1.0 eV at a hydroxyl, and took 0.3 to 1.0 eV from a metal with trapped electrons, 0.2 ± 0.1 from a hydride's metal and 0.1 ± 0.2 from an O beside a vacancy. Beside a charged defect that was alone, with no free carriers, the shifts would be roughly 0.2 eV higher for each positive charge and lower for each negative one, which can be 100% of them, and that isn't added. The few drawn atoms leave the zero of the shifts with a hole unsure by about 0.04 eV, or 8% of a shift of 0.5 eV. In five defects' cells, a cutoff of 600 eV or four k-points moved r²SCAN's shifts by at most 0.01 eV, or 2% of their mean size. Between gases, such shifts were within about 5% of those of PySCF with all electrons, though each metal had only two or three gases. No larger cell was tried, and no second code has repeated a film.", "lab_check": "Against hydroxyls' measured O 1s shifts in eight crystalline hydroxides and oxyhydroxides, r²SCAN's were 14% (0.16 eV) off on average, mostly too small, which passes our bar of 25%. LAK's and HSE06's were 12% off. In amorphous InGaZnO₄, ZnGa₂O₄ and ZnAl₂O₄, seven separations of O 1s from a metal's line, less the same in that metal's own oxide, were 92% (0.23 eV) off in r²SCAN, which misses that bar, though the sources themselves scatter by 0.1 to 0.3 eV. The shifts of metal–metal bonds in GaSe and InSe had the right sign and were 33% too small, but are too few for a test. No shift at a vacancy or a hydride was checked.", "series": "XPS shifts: oxygen vacancies in amorphous In–Zn oxide (In:Zn = 2:1)", "cell": {"name": "cell 6, site 77", "atoms_with_no_defect": "In48 Zn24 O96", "side_Å": 13.01, "film's_density_g/cm³": 6.48}, "charge": "0", "metals_about_the_vacant_site_in_the_perfect_film": "InZn2", "atoms_within_4_Å_of_the_defect_or_described_below,_by_their_numbers_in_this_cell,_xyz_in_Å": "the vacant site: 0.00 0.00 0.00; Zn 71: -0.07 -0.48 1.65; In 41: -0.99 1.53 0.28; Zn 49: 2.09 0.44 -1.19; O 140: 0.62 0.53 -2.57; O 99: 0.90 -2.19 1.53; O 125: 2.13 -1.57 -1.22; O 118: -1.98 1.66 -1.68; O 112: 2.52 1.79 0.06; O 147: -3.03 0.59 0.46; In 36: -3.08 -0.24 -1.57; In 28: 0.78 -1.57 -3.01; O 101: -1.51 -1.73 2.62; O 130: -0.04 3.49 0.01; Zn 64: -0.47 2.11 -2.80; O 84: -0.06 0.40 3.52; O 152: -2.96 -2.05 -0.46; In 22: 1.31 -3.39 -0.21; O 113: -1.55 -1.53 -2.96; In 19: -3.13 -1.18 1.54; Zn 51: 1.61 3.18 1.04; In 27: -1.58 -3.16 -1.57; O 76: -1.93 2.77 1.99; O 95: 2.88 -0.11 2.78", "about_this_form": ["In r²SCAN this form's highest filled level lies 0.3 to 0.7 eV under the conduction edge. ", "The film doesn't go back once this defect is undone, so its changes include a lasting rearrangement."], "atoms": [{"line": "O 1s of atom 84", "is": "the most changed O within 4 Å", "neighbours_(and_how_many_O_each_metal_has)": "Zn at 1.93 Å (4 O), Zn at 2.07 Å (3 O), In at 2.16 Å (6 O), In at 2.41 Å (6 O)", "from_the_defect_Å": 3.54, "in_the_perfect_film": "Zn at 1.89 Å (4 O), In at 2.16 Å (6 O), In at 2.21 Å (6 O)", "moved_from_there_Å": 0.18, "initial-state_shift_in_r²SCAN_eV": 0.18, "of_which_the_change_from_the_perfect_film_eV": 0.57, "shift_with_the_hole_eV": {"r²SCAN": -0.03, "LAK": -0.05, "HSE06": -0.07}}, {"line": "In 3d of atom 41", "is": "a metal with a share of the trapped electrons", "neighbours": "O at 2.20, 2.20, 2.25 and 2.30 Å; nearest metal Zn at 2.60 Å", "from_the_defect_Å": 1.84, "in_the_perfect_film": "O at 2.04, 2.14, 2.16, 2.16 and 2.17 Å; nearest metal Zn at 3.18 Å", "moved_from_there_Å": 0.2, "s_electrons_gained_in_r²SCAN": 0.14, "initial-state_shift_in_r²SCAN_eV": 0.31, "of_which_the_change_from_the_perfect_film_eV": 0.22, "shift_with_the_hole_eV": {"r²SCAN": -0.2, "LAK": -0.22, "HSE06": -0.26}}, {"line": "Zn 2p of atom 71", "is": "a metal with a share of the trapped electrons", "neighbours": "O at 1.97, 2.07 and 2.14 Å; nearest metal In at 2.60 Å", "from_the_defect_Å": 1.72, "in_the_perfect_film": "O at 1.87, 1.98, 2.08 and 2.11 Å; nearest metal Zn at 2.71 Å", "moved_from_there_Å": 1.37, "s_electrons_gained_in_r²SCAN": 0.07, "initial-state_shift_in_r²SCAN_eV": 0.88, "of_which_the_change_from_the_perfect_film_eV": 0.63, "shift_with_the_hole_eV": {"r²SCAN": 0.3, "LAK": 0.26, "HSE06": 0.25}}], "other_atoms_within_4_Å": {"columns": "the atom (and its neighbours), its distance from the defect in Å, its initial-state shift in r²SCAN, and the change in that from the perfect film, in eV", "rows": ["Zn 49 (4 O, was 5 O) 2.44 0.02 0.51", "O 140 (InZn3) 2.70 0.00 0.30", "O 99 (InZn3, was In2Zn2) 2.82 0.02 0.25", "O 125 (In2Zn2) 2.92 0.33 0.38", "O 118 (In3Zn) 3.08 0.06 -0.17", "O 112 (InZn3) 3.09 -0.24 0.10", "O 147 (In4) 3.12 -0.02 -0.25", "In 36 (6 O, was 5 O) 3.46 0.34 -0.08", "In 28 (6 O) 3.48 0.32 0.17", "O 101 (InZn3) 3.48 0.16 -0.35", "O 130 (In2Zn2) 3.49 0.04 -0.11", "Zn 64 (4 O) 3.54 -0.07 0.18", "O 152 (In3Zn) 3.63 0.41 0.03", "In 22 (5 O, was 6 O) 3.64 0.46 0.12", "O 113 (In4) 3.67 0.24 0.01", "In 19 (5 O) 3.69 0.06 -0.30", "Zn 51 (4 O) 3.71 -0.31 -0.01", "In 27 (5 O) 3.86 0.30 0.12", "O 76 (In4) 3.91 0.45 -0.12", "O 95 (In2Zn2) 4.00 0.15 0.13"]}, "initial-state_shifts_in_r²SCAN_of_the_cell's_95_O": {"mean_change_from_the_perfect_film_of_the_13_within_4_Å_eV": 0.06, "greatest_eV": {"here": 0.65, "at_the_same_sites_in_the_perfect_film": 0.66}, "number_over_+0.8_eV": {"here": 0, "at_the_same_sites_in_the_perfect_film": 0}}, "mean_seconds_for_one_hole_on_16_vCPUs,_with_the_last_two_starting_from_r²SCAN's_orbitals": {"the start in PBEsol": 251, "r²SCAN": 447, "LAK": 530, "HSE06": 2442}, "run_times": ["r²SCAN ground state, with core levels and field gradients, in VASP, 2 runs (167 to 168 atoms): 589 to 827 s each on 16 vCPUs (AMD EPYC, Intel Xeon).", "single points with a core hole in r²SCAN, then LAK, then HSE06, in VASP, 3 runs (167 atoms): 2,332 to 4,357 s each on 16 vCPUs (AMD EPYC, Intel Xeon).", "LAK ground state, with core levels and field gradients, in VASP (167 atoms): 634 s on 16 vCPUs (AMD EPYC).", "HSE06 ground state, with core levels and field gradients, in VASP (167 atoms): 2,191 s on 16 vCPUs (AMD EPYC)."]}